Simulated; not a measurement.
{"formula": "DyPtSb", "space_group": "F-43m", "property": "phonon spectrum", "method": {"name": "harmonic phonons by finite displacements in r²SCAN", "program": "Our DFT code for the forces and phonopy 4.13 for the interpolation, with our own scripts for the force constants and sums", "known_error": "In our tests of r²SCAN on insulators without moments, the highest optical frequency at Γ, without any longitudinal shift, was typically 1.3% from the measured one (91 crystals) and the entropy at 298 K 1.2% (62), with nine in ten within about 6 and 4%, but one soft polar mode was 30% too low."}, "notes": ["The force constants are from frozen waves at 8 distinct wavevectors, on a superlattice that is at least 18 Å across.", "The LO–TO splitting is from Born charges and ε∞ found by perturbation theory in our DFT code with r²SCAN.", "The optical frequencies at Γ are without the shift of the longitudinal modes.", "The sums over the modes are given whether or not the crystal survives to each temperature, and leave out anharmonicity and thermal expansion.", "The sums also lack the part of the 4f electrons that are held in the core.", "An instability between the calculated wavevectors could be missed, as could a weak one to a uniform strain.", "The Debye temperature is that of a Debye spectrum with the same mean frequency, and can lie far from the usual one, which rests on the sound waves.", "The dispersion's lines are in the reciprocal axes of the conventional cell, and run from Γ up to the wave that doubles the primitive cell. A point with * is interpolated, which is least sure for the lowest branches, and can make a real mode imaginary. At ζ = 0 the longitudinal modes have their shift for that direction.", "Our tests of these vibrations against measurement had no crystal with a partly filled 4f shell in the core.", "The values leave out spin–orbit coupling.", "The remaining notes are on the crystal's structure and ground state.", "Dy is calculated as trivalent, with its 4f electrons held in the core, so their moment and levels are left out. Its PAW file is pslibrary's, regenerated with an added f projector that was set by agreement with VASP.", "The ground state's band edges weren't searched for again with spin–orbit coupling, so its gap with that may be too wide. The ground state's two gaps alone don't show whether spin–orbit coupling has inverted the bands.", "With spin–orbit coupling a gap in r²SCAN is usually too narrow, unless the bands are inverted, so it needn't be nearer the real one than the gap without.", "The ground state's values with spin–orbit coupling are our DFT code's without it, plus the changes that VASP finds in r²SCAN, since our DFT code can't add it with our PAW files that hold 4f electrons in the core."], "caution": "The crystal's structure or ground state is in some doubt; see the notes after the results.", "values": {"has_imaginary_modes": false, "highest_frequency_cm-1": 175, "optical_frequencies_at_gamma_cm-1": [126, 126, 126, 152, 152, 152], "highest_longitudinal_frequency_at_gamma_cm-1": 154, "frequencies_at_zone_boundary_cm-1": {"L": [65, 65, 98, 130, 130, 136, 142, 142, 158], "X": [77, 77, 95, 103, 106, 106, 164, 164, 175]}, "dispersion_cm-1": {"(ζ, 0, 0)": {"ζ = 0": [0, 0, 0, 126, 126, 129, 152, 152, 154], "ζ = 1/4*": [27, 27, 49, 125, 125, 134, 148, 154, 154], "ζ = 1/2": [50, 50, 83, 120, 120, 128, 150, 158, 158], "ζ = 3/4*": [68, 68, 96, 108, 112, 112, 162, 162, 167], "ζ = 1": [77, 77, 95, 103, 106, 106, 164, 164, 175]}, "(ζ, ζ, 0)": {"ζ = 0": [0, 0, 0, 126, 126, 129, 152, 152, 154], "ζ = 1/4*": [37, 37, 66, 122, 130, 133, 146, 152, 157], "ζ = 1/2": [63, 66, 95, 108, 130, 141, 142, 147, 166], "ζ = 3/4*": [75, 77, 94, 100, 114, 121, 157, 160, 173], "ζ = 1": [77, 77, 95, 103, 106, 106, 164, 164, 175]}, "(ζ, ζ, ζ)": {"ζ = 0": [0, 0, 0, 126, 126, 129, 152, 152, 154], "ζ = 1/8*": [23, 23, 43, 127, 127, 130, 151, 151, 155], "ζ = 1/4": [44, 44, 77, 128, 128, 130, 148, 148, 158], "ζ = 3/8*": [59, 59, 94, 130, 130, 133, 144, 144, 158], "ζ = 1/2": [65, 65, 98, 130, 130, 136, 142, 142, 158]}}, "density_of_states": {"bin_width_cm-1": 10, "percent_of_modes": [0, 0, 0, 1, 2, 3, 8, 9, 1, 9, 6, 8, 10, 8, 9, 12, 10, 2]}, "mean_frequency_cm-1": 117, "mean_frequency_by_element_cm-1": {"Dy": 124, "Pt": 93, "Sb": 134}, "debye_temperature_of_the_mean_frequency_K": 224, "widest_gap_cm-1": 0, "zero_point_energy_meV_per_atom": 21.7, "vibrational_free_energy_meV_per_atom": {"50 K": 21, "100 K": 15, "200 K": -11, "298 K": -48, "600 K": -207, "1000 K": -477}, "vibrational_entropy_J_per_K_mol_atoms": {"50 K": 5.6, "100 K": 16.5, "200 K": 31.6, "298 K": 41.2, "600 K": 58.3, "1000 K": 71.0}, "isochoric_heat_capacity_J_per_K_mol_atoms": {"50 K": 11.1, "100 K": 19.6, "200 K": 23.4, "298 K": 24.2, "600 K": 24.8, "1000 K": 24.9}, "isochoric_specific_heat_at_298_K_J_per_g_K": 0.152, "mean_on_site_force_constant_N_per_m": {"Dy": 160, "Pt": 109, "Sb": 134}, "rms_displacement_along_one_axis_at_298_K_Å": {"Dy": 0.071, "Pt": 0.081, "Sb": 0.071}, "rms_displacement_along_one_axis_at_0_K_Å": {"Dy": 0.031, "Pt": 0.032, "Sb": 0.034}}, "structure": {"cell": {"a": 6.568}, "sites": [["Dy", "4a", 0, 0, 0], ["Pt", "4c", 0.25, 0.25, 0.25], ["Sb", "4b", 0.5, 0.5, 0.5]], "relaxed_in": "r²SCAN", "starting_structure": "a calculated one from the Materials Project"}, "ground_state": {"method": "r²SCAN", "program": "our DFT code", "energy_above_hull_meV_per_atom": 0, "magnetic_order_without_4f_moments": "none"}, "notes_on_the_results": {"notes": ["The zone's boundary is listed only where a wave doubles the cell. The softest mode there has 68% of its kinetic energy on Pt and 26% on Dy, and moves the atoms mostly across the wavevector. Pt moves furthest.", "The spectrum has no gap wider than 6 cm⁻¹.", "The remaining notes are on the crystal's structure and ground state.", "Without spin–orbit coupling, a narrow gap in r²SCAN of a compound of Sb, Te, Hg or Tl can be too wide as well as too narrow."]}, "run_times": {"this_property": ["Our DFT code, r²SCAN single point, 3 runs (3 atoms, 1,024 k-points): 10 to 25 s each on 4 vCPUs (AMD EPYC), summing to 59 s.", "Our DFT code, r²SCAN single point, 21 runs: from 15 s (6 atoms, 512 k-points) to 39 s (12 atoms, 256 k-points) on 16 vCPUs (AMD EPYC), summing to 11 min.", "Our DFT code, r²SCAN DFPT permittivity and Born charges with their ground state (3 atoms, 8×8×8 k-mesh, 10×10×10 non-uniform k-mesh for the field's response in a reduced basis): 86 s on 4 vCPUs (AMD EPYC).", "phonopy, phonon spectrum and thermal properties from given force constants (3 atoms): 1 s on 4 vCPUs (Intel Xeon).", "phonopy, phonon density of states from given force constants (3 atoms): 2 s on 4 vCPUs (Intel Xeon).", "phonopy, phonon dispersion from given force constants (3 atoms): 1 s on 4 vCPUs (Intel Xeon).", "Together these used 3.1 vCPU-hours."]}}